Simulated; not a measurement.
{"material": "amorphous SiO₂/largely crystalline HfO₂ with an oxide layer of 50% P and 50% Y", "family": "dipole layers between amorphous silica and largely crystalline hafnia", "design": {"dopant": "P", "codopant": "Y", "share": 50}, "added_cations_1e14_per_cm2": {"P": 3.63, "Y": 3.63}, "method": "Learned potentials made this structure. NEP89 quenched the two films, and PET-MAD relaxed them, and then, with every mass set to 25 u, melted the middle of the stack at 5000 K, held it at 3200 K for 4.5 ps, cooled it to 1400 K in 9 ps and then to 100 K, and relaxed it. r²SCAN in our DFT code at 500 eV (PAW, Γ point, dipole correction) then relaxed it for up to 12 steps, towards 0.12 eV/Å. Atoms tagged 0 stayed where the potentials put them, and those tagged 2 moved as one body. The undoped stacks' and crystalline oxides' values were calculated beforehand in our DFT code, with the same PAW files. A threshold shift is the vacuum step of a blank, which is the same stack with a layer of HfO₂, less this stack's. Each film's order is measured by the strongest Bragg peak of its outermost 12 cations, which is 1 in a perfect crystal. With only that many atoms, even a glass has a sizeable peak by chance. They are mostly atoms that are held during the melt, so either film can be less ordered nearer the layer. A cell counts only if a chain of bonds to oxygen joins the silica to the hafnia. By our own rule, a bond is within 1.25 times the sum of two covalent radii, or 3.1 Å for Ag, Cd, Hg, Tl, Pb, Bi and Po. This test wasn't applied to the blank's cells, or to those of the check against measurements. In trials with P alone, no chain of bonds joined the silica to the hafnia in 3 of 16 cells. The shift of such a cell is that of two separate faces with the oxide between them, and not of a bonded gate stack.", "check_against_measurements": {"summary": "This method missed its check against measured shifts twice. At first, against the stack with no layer, only three of La, Al, Y, Mg and Sc had the right sign, where four were asked. The blank was brought in after that, and Ti, Ta, Sr and three lanthanides were tried, the last with Y standing in for them in the melt. Differences between layers were then 0.32 V off (root mean square), where 0.25 was allowed and predicting no change gives 0.44. Against the blank, ten of the 11 shifts were too negative, and two of the three measured as positive weren't reproduced. The most negative shift was about twice the largest reported for it, and for the four new elements with negative measured shifts, differences were no better than predicting none. So the check supports a large change's direction, and not its size. Most measured doses are unknown, and two values are inferred from abstracts. The other elements, and the gap, thickness and energy, are unchecked.", "properties": {"threshold shift": {"bar": "missed, with differences between layers 0.32 V off, where 0.25 was allowed and predicting no change gives 0.44, and two of three measured positive shifts not reproduced", "least_change_taken_as_resolved": "0.75 V"}}}, "limits": "There is no silicon channel, gate metal or fixed charge, and the layer was put at the interface by hand. The potentials have no explicit long-range electrostatics. PET-MAD's energies favour large dipoles more than r²SCAN's do, so it probably exaggerates differences between layers. The slab's free faces can set its gap. The melt's height is fixed by an assumed volume for each oxide, which the added thickness mostly repeats.", "caution": "Some of these results are doubtful; see the notes after them.", "zero_of_the_shifts": "The blank only adds HfO₂ to HfO₂, which should shift nothing, yet its vacuum step lies 0.26 ± 0.05 V from that of the stack with no layer, for an unknown cause. So the zero of these shifts is unsure by about that much, and those from the blank were mostly more negative than the measured ones.", "cells": 126, "threshold_shift_V": {"mean": -0.352, "standard_error": 0.103}, "added_thickness_angstrom": {"mean": 3.236, "standard_error": 0.03}, "slab_gap_r2SCAN_plus_HSE06_opening_eV": {"mean": 4.887, "standard_error": 0.065}, "energy_per_cation_from_crystalline_oxide_eV": {"mean": -0.652, "standard_error": 0.035}, "single_cells_shifts_V": [0.72, 1.79, 0.59, 0.63, -1.98, -0.47, -1.33, -0.69, -0.33, -0.3, -1.35, -0.97, -0.62, 1.28, -0.27, 0.1, -1.15, -0.14, -2.25, 0.2, 0.4, 0.49, -0.59, -0.03, -2.52, 0.74, -1.76, -2.83, -1.27, -0.25, 0.17, -1.53, -0.99, 0.08, 0.18, -1.39, 0.32, 1.26, 0.69, -0.24, -1.58, -0.22, -2.01, -0.21, -1.27, 0.18, -0.5, 0.82, 0.37, -0.5, 1.66, -1.85, -0.04, 0.72, 0.35, 0.6, -0.75, 2.13, -1.47, -1.12, -0.53, -0.99, -0.99, 0.16, 0.38, 2.01, 0.18, 1.14, -0.63, -0.65, -1.89, 1.09, 0.41, -1.98, 0.13, -1.74, 0.49, -0.73, 0.19, 0.43, -2.45, 1.79, -0.86, 0.75, -0.48, -0.34, -0.91, -0.32, -0.51, -1.7, 2.53, -2.1, 1.22, -3.04, 0.92, 0.43, -2.55, 0.39, -1.29, -1.23, -0.86, 0.64, -0.67, -0.3, -0.08, -2.05, -1.17, -0.02, 0.76, -0.39, -3.39, -1.0, 0.5, -0.02, 0.71, 0.7, 0.24, 0.48, -0.61, -0.04, 1.48, -0.98, 0.17, -2.1, -2.66, -0.17], "report": "Means over 126 cells, each ± its standard error. Learned potentials melted, quenched and relaxed them, and r²SCAN relaxed their middles further.\nLeft out: 2 because the gap was under 0.2 eV.\nThreshold shift from the blank: −0.35 ± 0.10 V. Single cells scatter by 1.15 V, with quartiles of −1.09, −0.26 and +0.43 V.\nThat is a dipole of −0.13 ± 0.04 D for each added cation, counted positive where the hafnia's side is positive.\nFrom the stack with no layer, the shift would be −0.09 ± 0.10 V. The check against measurements didn't settle which zero is better.\nFormal ionic charges on the same atoms, with no electronic screening, would give −0.26 ± 0.34 V from the blank.\nIn 4 of the cells, HSE06 at fixed atoms moves the shift by +0.05 ± 0.02 V. That isn't included.\nNo measured shift was compared for P.\nMeasured with Y alone, in other stacks: −0.14 V for 0.1 nm of its oxide, and −0.22 V for 0.7 nm (Zheng et al., IEEE Transactions on Electron Devices, 2022).\nP: effective coordination number 3.9, with P–O bonds of 1.54 Å. Of its oxygens, 14% also bind Si and 49% Hf. Its depths have a standard deviation of 1.6 Å.\nY: effective coordination number 5.1, with Y–O bonds of 2.25 Å. Of its oxygens, 26% also bind Si and 50% Hf. Its depths have a standard deviation of 1.8 Å.\nAgainst the stack with no layer, Si–O–Si bridges change by +0.4 ± 0.2 a cell, and oxygens on just one Si by −0.7 ± 0.3. Against the blank, whose HfO₂ itself opens about two bridges, they change by +2.4 ± 0.2 and −4.9 ± 0.3.\nIn 11 of the 126 cells in the mean, cutting 3 bonds or fewer would part the two films. The other 115 have a mean shift of −0.34 ± 0.11 V.\nThe outermost cations' strongest Bragg peak has a median of 1.00 in the hafnia and 0.58 in the silica.\nThickness added to the stack with no layer: +3.24 ± 0.03 Å. The melt was held 3.24 Å taller, by an assumed 44.7 Å³ for each added cation with its oxygen, so this thickness mostly repeats an input.\nGap of the whole slab: 4.89 ± 0.07 eV, against 5.10 in the blank. It is r²SCAN's mean of 3.81 eV, plus the 1.08 eV that HSE06 adds in 4 of the cells.\nIn r²SCAN the highest filled state lies 95% on O, with 33% in the two unmelted outer layers. In r²SCAN the lowest empty state lies 46% on O, 46% on Hf, 6% on Si, with 68% in the two unmelted outer layers. A state's shares are as our DFT code divides it among the atoms, and another division would give other shares.\nEnergy to take in a cation from P₂O₅ (space group 62, relaxed in r²SCAN in VASP) and Y₂O₃ (space group 206, relaxed in r²SCAN in VASP): −0.65 ± 0.04 eV. It includes what the fast quench leaves in the glass.\nIn trials with P alone, no chain of bonds joined the silica to the hafnia in 3 of 16 cells. The shift of such a cell is that of two separate faces with the oxide between them, and not of a bonded gate stack.\nr²SCAN's root mean square force on the melted atoms was 0.23 eV/Å before it relaxed them. The largest force left in a cell has a median of 0.10 eV/Å, and is at most 3.23.", "notes_on_the_results": {"known_limit": "The melt's height was fixed by an assumed volume for each oxide, mostly near its crystal's, so the added thickness largely repeats that input, and says little about which volumes suit a glass. Also, the blank's own HfO₂ opens about two Si–O–Si bridges a cell, and leaves about four more oxygens on one Si, so a gain in bridges against the blank needn't mean that a layer makes any."}, "run_times": ["melt and quench of 2 cells with the learned potential PET-MAD, 64 runs (168 atoms): 2,067 to 4,628 s each on 4 vCPUs (AMD EPYC, Intel Xeon).", "r²SCAN relaxation in our DFT code, 128 runs (168 atoms): 126 to 1,154 s each on 16 vCPUs (AMD EPYC, Intel Xeon).", "HSE06 single point in our DFT code, 4 runs (168 atoms): 426 to 1,003 s each on 16 vCPUs (AMD EPYC, Intel Xeon)."]}